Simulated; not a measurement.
{"formula": "Ag5Au6Zn", "space_group": "C2/m", "property": "Mössbauer parameters", "of": {"nucleus": "197Au"}, "method": {"name": "r²SCAN", "program": "dft", "known_error": "Those of linear gold(I) were 11 to 38% too small, and those of square-planar gold(III) up to 1.9 mm/s off, most of all where the measured one is near zero."}, "notes": ["Spin–orbit coupling is left out, which can move the gradients at and beside Au. In our tests it moved some heavy elements' by next to nothing, and Bi's in Bi₂Se₃ by over half."], "caution": "The crystal's structure or ground state is in some doubt; see the notes after the results.", "structure": {"cell": {"a": 9.487, "b": 8.688, "c": 5.066, "beta": 99.71}, "sites": [["Ag", "2a", 0, 0, 0], ["Ag", "4g", 0, 0.3336, 0], ["Ag", "4h", 0, 0.1681, 0.5], ["Au", "4i", 0.2542, 0, 0.741], ["Au", "8j", 0.2455, 0.3356, 0.751], ["Zn", "2d", 0, 0.5, 0.5]], "relaxed_in": "r²SCAN", "starting_structure": "a calculated one from the Alexandria database"}, "values": {"sites": {"Au1": {"isomer_shift_mm_per_s": null, "quadrupole_splitting_mm_per_s": 1.0, "Vzz_1e21_V_per_m2": 9.42, "asymmetry": 0.1, "Vzz_axis": "along a"}, "Au2": {"isomer_shift_mm_per_s": null, "quadrupole_splitting_mm_per_s": 0.87, "Vzz_1e21_V_per_m2": 8.09, "asymmetry": 0.27, "Vzz_axis": "at 40° to its shortest bond (to Ag)"}}}, "ground_state": {"method": "r²SCAN", "program": "dft", "energy_above_hull_meV_per_atom": 42, "magnetic_order": "none"}, "notes_on_the_results": {"notes": ["The parameters are for atoms at rest. Velocities are for the γ ray of 77.3 keV. The splitting has the sign of eQVzz, for the ground level's tabulated quadrupole moment Q of +547 mb (Stone, IAEA, INDC(NDS)-0833, 2021). A site's number counts its element's sites in the structure's order.", "At Au1 the isomer shift comes out as +0.18 mm/s.", "At Au2 the isomer shift comes out as +0.13 mm/s.", "By Löwdin's projections in the DFT code, Au1's d orbitals hold 9.79 electrons, and dxy + dx²−y² − (dxz + dyz)/2 − dz² is 0.00, with z along the axis of Vzz; Au2's d orbitals hold 9.79 electrons, and dxy + dx²−y² − (dxz + dyz)/2 − dz² is 0.00, with z along the axis of Vzz. These counts move charge from anions to cations, so they compare only between sites with like neighbours, and to about 0.03 electron. A positive imbalance makes Vzz more positive, but uneven p orbitals, which aren't counted, often outweigh it.", "The isomer shift is against a source in Pt, from the density at the nucleus by a straight line that is fitted to the measured shifts of 12 sites. It misses those by nearly a fifth of their range, so the shift isn't given as a value.", "The remaining notes are on the crystal's structure and ground state.", "Another structure of this formula, one from Alexandria in space group Cmmm, lies 29 meV per atom below the crystal."]}, "run_times": {"this_property": ["r²SCAN single point with electric field gradients (12 atoms, 1,008 k-points): 32 s on 16 vCPUs (Intel Xeon).", "r²SCAN single point with electric field gradients on a coarser k-mesh as a check (12 atoms, 500 k-points): 63 s on 4 vCPUs (Intel Xeon).", "r²SCAN single point (12 atoms, 500 k-points): 28 s on 16 vCPUs (Intel Xeon).", "Together these used 20 vCPU-minutes."]}}